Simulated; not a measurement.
{"formula": "Ti2CuZn5", "space_group": "I4/mmm", "property": "magnetic moments under pressure", "method": {"name": "r²SCAN, from cells of slightly less and more volume with the shape and atoms relaxed, at 0 K", "program": "dft", "known_error": "In our tests of r²SCAN on three strongly magnetic metals, the net moment's fall with pressure was within 12% of the measured one in two of them, but three times too small in YFe₂, and in 29 crystals whose d ln m/d ln V was 1 or more, another meta-GGA found no magnetic order in half, and typically differed by a factor of two in the rest."}, "notes": ["The remaining notes are on the crystal's structure and ground state.", "r²SCAN can give a metal moments that are too large, or that the real one lacks, and can choose the wrong order."], "caution": "The crystal's structure or ground state is in some doubt; see the notes after the results.", "structure": {"cell": {"a": 3.975, "c": 14.394}, "sites": [["Ti", "4e", 0, 0, 0.2489], ["Cu", "2a", 0, 0, 0], ["Zn", "2b", 0, 0, 0.5], ["Zn", "8g", 0, 0.5, 0.1151]], "relaxed_in": "r²SCAN", "starting_structure": "a calculated one from the Alexandria database"}, "values": {"log_moment_slope_with_log_volume": 0.8, "hydrostatic_bulk_modulus_GPa": 116}, "ground_state": {"method": "r²SCAN", "program": "dft", "energy_above_hull_meV_per_atom": 51, "magnetic_order": "ferromagnetic", "kind_of_order_is_decided_in_this_method": false}, "notes_on_the_results": {"notes": ["With 2% less and more volume (steps of 0.02 in ln V), and the shape and atoms relaxed, in the same magnetic order, the pressure changes by +2.43 and −2.21 GPa, which is a bulk modulus of 116 GPa. Each 1% of volume changes a by 0.34% and c by 0.32%.", "The integral of the spin density's size, which is 0.26 μB per atom, changes by −1.52% when squeezed and by +1.67% when stretched, so d ln m/d ln V is 0.80. The net moment changes by −0.024 and +0.027 μB per formula unit.", "The remaining notes are on the crystal's structure and ground state.", "The magnetic order is undecided, since the lowest states are too close to rank with confidence."]}, "run_times": {"this_property": ["r²SCAN relaxation in a fixed cell, 5 runs (8 atoms, 800 k-points, spin-polarised): from 6 s (1 step) to 42 s (3 steps) on 16 vCPUs, summing to 1.8 min."]}}